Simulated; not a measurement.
{"formula": "K2ZnSn", "space_group": "Cmcm", "property": "Bader charges", "method": {"name": "r²SCAN, with Bader's analysis of the density", "program": "our DFT code", "known_error": "In our tests on over 100 crystals, our DFT code's and VASP's mean charges of an element differed by 0.01 e in the median, and by about 0.3 e at most, in perchlorates, where our DFT code's match a calculation with all the electrons."}, "notes": ["A Bader charge is not an oxidation state: in a salt it's usually smaller, and in an alloy it also counts how the atoms share the space.", "Our own script averages the atoms' charges, and gives any maximum of the density on a bond between two like atoms of a non-metal or metalloid to those atoms.", "The values leave out spin–orbit coupling."], "caution": "The crystal's structure or ground state is in some doubt; see the notes after the results.", "values": {"mean_charges_e": {"K": 0.73, "Zn": -0.27, "Sn": -1.19}, "mean_basin_volumes_Å3": {"K": 26.0, "Zn": 33.6, "Sn": 56.2}}, "structure": {"cell": {"a": 10.882, "b": 8.205, "c": 6.358}, "sites": [["K", "8g", 0.1693, 0.3514, 0.25], ["Zn", "4a", 0, 0, 0], ["Sn", "4c", 0, 0.7513, 0.25]], "relaxed_in": "r²SCAN", "starting_structure": "a calculated one, made by putting other elements into a structure from the Materials Project or the Crystallography Open Database and relaxing it with the learned potential PET-OMat"}, "ground_state": {"method": "r²SCAN", "program": "our DFT code", "energy_above_hull_meV_per_atom": 0, "magnetic_order": "none"}, "notes_on_the_results": {"notes": ["The remaining notes are on the crystal's structure and ground state.", "In r²SCAN, a gap as narrow as this crystal's is often half the real one, or less."]}, "run_times": {"this_property": ["Our DFT code, r²SCAN single point with Bader charges (8 atoms, 144 k-points): 21 s on 4 vCPUs (Intel Xeon)."]}}